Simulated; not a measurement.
{"formula": "NbCoRuIn", "space_group": "F-43m", "property": "magnetic ground state among collinear orders", "method": {"name": "r²SCAN", "program": "dft", "known_error": "On metals of V to Ni other than oxides and halides in our tests, it told rightly whether a magnet has a net moment or is an antiferromagnet in 82 of 96, made strong magnets' net moments 14% too large on average, and gave moments to 13 of 22 that have no magnetic order. Its competing phases and elements may have used any of our builds. Put on one zero, their energies agreed within 0.13 meV per atom in nine of ten, but about one magnetic run in fifty ended in another state."}, "notes": ["The moments are spins alone, and a site's is that within a sphere whose radius is about 0.4 of its atom's shortest bond.", "r²SCAN puts the magnetic metals Cr, Fe and Co too low in energy beside many of their compounds, so one that has been made can seem unstable, most of all where that element is among its competing phases.", "Plain r²SCAN's moments in the antiferromagnetic metals that we tested were about right where the measured ones are large, but 1 to 2 μB too high where those are about 2 μB or less. Plain r²SCAN also gives moments, small or large, to many metals that have no magnetic order."], "caution": "Some of these results are doubtful; see the notes after them.", "structure": {"cell": {"a": 6.273}, "sites": [["Nb", "4a", 0, 0, 0], ["Co", "4c", 0.25, 0.25, 0.25], ["Ru", "4d", 0.75, 0.75, 0.75], ["In", "4b", 0.5, 0.5, 0.5]], "relaxed_in": "r²SCAN", "starting_structure": "a calculated one from the Open Quantum Materials Database"}, "values": {"magnetic_order": "antiferromagnetic", "kind_of_order_is_decided_in_this_method": true, "net_moment_μB_per_formula_unit": 0.0, "site_moments_μB": {"Co": [1.57, -1.57], "Ru": [0.23, -0.23]}, "list_of_orders": [{"order": "the ground state's order (spins opposed in 2/3 of the Co–Co pairs at 4.44 Å and none at 6.27 Å)", "energy_meV_per_magnetic_atom": -70}, {"order": "spins opposed in 2/3 of the Co–Co pairs at 4.44 Å and 1/3 at 6.27 Å", "energy_meV_per_magnetic_atom": -15.7}, {"order": "parallel spins", "energy_meV_per_magnetic_atom": 0}, {"order": "spins opposed in half of the Co–Co pairs at 4.44 Å and all at 6.27 Å", "energy_meV_per_magnetic_atom": 129}]}, "ground_state": {"method": "r²SCAN", "program": "dft", "energy_above_hull_meV_per_atom": 49}, "notes_on_the_results": {"notes": ["By their coarse meshes of k-points, the list's energies can be several meV off.", "Spins are opposed in 2/3 of the Co–Co pairs at 4.44 Å and in none at 6.27 Å. The spins form alternating (100) layers, 3.1 Å apart.", "This is the lowest state found from five collinear starts. The list's distances and energies, per Co, are from rougher runs with fewer k-points, on the structure relaxed from parallel spins. With the full k-points, and relaxed only where that promised a gain, this state lies 69 meV per Co below parallel spins. Relaxing this order promised next to no gain, so its structure is the one to which the parallel start relaxed. The list leaves out the state without moments, which lies at +390."]}}